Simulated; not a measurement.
{"property": "hyperfine couplings of a paramagnetic defect, as ESR and ENDOR would see them", "host": "zircon, ZrSiO₄", "formula": "ZrSiO4", "defect": "La on a site of Zr", "symbol": "La_Zr", "charge": 1, "spin_S": "1", "method": "Every coupling is calculated by DFT, and not measured, in the plane-wave PAW program VASP 6.6.1 (a patched build), with the tensors as in Szász, Hornos, Marsman and Gali (Phys. Rev. B 88, 075202). Each is under its method's name: the screened hybrid HSE06; DD-PBE0, an unscreened hybrid with a share of 1/ε∞ = 0.257 of exact exchange (with ε∞ from r²SCAN in our DFT code); the meta-GGA r²SCAN; or the GGA PBEsol. With less exact exchange a trapped carrier tends to spread further. The cell has 180 sites, on r²SCAN's lattice from our DFT code, with the Γ point alone, a cutoff of 400 eV and the PAW files La_GW, O, Si_GW and Zr_sv_GW. The starting structure and the spin came from an earlier search over sites, shapes and spins, in r²SCAN and HSE06 in our DFT code. HSE06 relaxed it at that spin, aiming at forces under 0.05 eV/Å. Each method was then made self-consistent at that one structure and spin, from HSE06's orbitals. The contact term includes VASP's perturbative term for the core's polarisation at O, which VASP finds with a GGA's potential in every method. It leaves out the frozen core's polarisation at La, Si and Zr. No quadrupole coupling is given for La, as the field gradient there depends too much on the PAW file or on spin–orbit coupling. No zero-field splitting is given, since this method can't give one for spins on heavier atoms or on separate anions. The calculation is scalar-relativistic, with no spin–orbit coupling, and so has no g shift and no orbital term. It has no vibrations either. Nuclear spins, moments and abundances are from EasySpin's table, after Stone (IAEA INDC(NDS)-0658 and 0650).", "lab_check": "For nuclei other than transition-metal guests' own, the method passed its check against 73 measured couplings of 45 centres: HSE06's median error in a coupling's size was 7%, with 65 within 30%. DD-PBE0's was 7%, r²SCAN's 10% and PBEsol's 19%. HSE06's median error in 16 measured quadrupole couplings' sizes was 8%, and 58 of 71 centres had the point group of their source's model. Signs weren't checked, and many of the measured values were read from abstracts or from others' tables. Another 8 measured centres have no finished calculation.", "known_error": "In tests in HSE06 on a few centres, the largest coupling of the atom with the most spin changed by up to 7% in a cell twice as large (5 centres, in SiC, AlN, Si₃N₄ and HfO₂), by up to 3% with a higher cutoff and finer grids (9 centres), and by under 1% when relaxed further (10). In the first two of those tests, weaker couplings changed by up to 11% and 6%. All of those were at the Γ point. For five more centres in smaller cells of InGaZnO₄, In₂O₃ and ZnO, three of them at a mean-value point, the higher cutoff and finer grids changed none by over 4%. In narrower gaps the spin reaches further, and the errors are larger: for Se⁺ in Si, in PBEsol, 512 sites on a mesh changed the nearest Si's coupling by about 20%, and a weaker one by over a factor of two. Each PAW file was tested on a few small radicals or free ions, against all-electron X2C in PySCF in the same functional, with the coupling's operator by our own code. Each isotope below has VASP's error in a for the worst test with s-like spin, and for the worst with pure p or d spin, whose a comes from polarisation alone, where there was such a test. Those errors are percentages of the all-electron HSE06 value, and a positive one lies on the side away from zero. With p or d spin, much of r²SCAN's and PBEsol's difference from HSE06 in a is this error in the core's treatment, so b and the atoms' spins compare the functionals more fairly. The field gradients weren't tested in that way. Quadrupole couplings of B, Zn, Ga, Ge and In may be somewhat off. Searching 61 defects again, with three times the random moves, found a lower state at 7 of their 183 stable charges (4%).", "definitions": "Couplings are for H = S·A·I, with the state's whole spin S, and include the sign of the isotope's magnetic moment. The isotropic part a is the contact term. The axial part b is half of the dipolar principal value of largest size, so an axial tensor has a + 2b along its axis and a − b across it. At g = 2, 28.0 MHz splits a line by 1 mT. Vzz is the electric field gradient's principal value of largest size, and η is |Vxx − Vyy|/|Vzz|. In the methods other than HSE06, b and Vzz are from the principal values whose axes lie nearest to HSE06's. An atom's spin is the net spin, in electrons, of all the space that is nearer to it than to any other atom, so a vacancy's is shared among its neighbours. The parts by angular momentum are those within its PAW sphere, which misses much of a diffuse orbital and can take in some of a neighbour's. Places are in Å from the defect's middle. They and the axes are in the Cartesian frame of the primitive cell below. A small v is a vacancy.", "notes": ["The atom with the most spin lies 4.9 Å from the defect, so the defect's images in the next cells may have helped to set its place.", "A small a of Zr is rough, and wasn't used in finding the point group. The couplings were calculated with VASP's fine grid doubled. "], "structure_in_HSE06": {"in_words": "One La lies on an 8-fold site of Zr, with 8 O at 2.30 to 2.60 Å.", "atoms_as_element_x_y_z_spin": ["La 0.00 0.00 0.00 0.01", "O -2.27 0.06 -0.37 0.01", "O 2.29 0.06 -0.35 0.01", "O 0.04 2.29 0.41 0.00", "O -1.23 0.03 2.09 0.04", "O 0.00 -1.21 -2.10 0.00", "O 0.03 -2.42 0.34 0.08", "O 0.01 1.34 -2.05 0.00", "O 1.35 -0.11 2.22 0.53", "O 3.19 -1.11 3.41 0.35", "O -0.24 -4.79 0.80 0.55", "O -1.16 -6.52 1.94 0.34"]}, "spin_on_all_atoms_by_element": {"HSE06": {"La": 0.01, "O": 2.06, "Si": -0.03, "Zr": -0.04}, "DD-PBE0": {"La": 0.01, "O": 2.06, "Si": -0.03, "Zr": -0.04}, "r²SCAN": {"La": 0.01, "O": 2.06, "Si": -0.03, "Zr": -0.05}, "PBEsol": {"La": 0.01, "O": 2.04, "Si": -0.02, "Zr": -0.04}}, "isotopes": {"¹³⁹La": {"I": "7/2", "γ/2π_MHz/T": 6.061, "Q_barn": 0.2, "natural_abundance_percent": 99.91, "tests_on_radicals": {"with pure d spin": "none", "with s-like spin": {"all_electron_a_in_HSE06_MHz": 2920, "VASP's_error_percent": {"HSE06": -8, "r²SCAN": -11, "PBEsol": -17}}, "VASP's_error_in_b_in_HSE06_percent": -2}}, "¹⁷O": {"I": "5/2", "γ/2π_MHz/T": -5.774, "Q_barn": -0.0256, "natural_abundance_percent": 0.038, "tests_on_radicals": {"with s-like spin": {"all_electron_a_in_HSE06_MHz": -275, "VASP's_error_percent": {"HSE06": 3, "r²SCAN": 15, "PBEsol": 6}}, "with pure p spin": {"all_electron_a_in_HSE06_MHz": -58.8, "VASP's_error_percent": {"HSE06": 5, "r²SCAN": 69, "PBEsol": 19}}, "VASP's_error_in_b_in_HSE06_percent": 2}}, "²⁹Si": {"I": "1/2", "γ/2π_MHz/T": -8.465, "natural_abundance_percent": 4.6832, "tests_on_radicals": {"with s-like spin": {"all_electron_a_in_HSE06_MHz": -416, "VASP's_error_percent": {"HSE06": 1, "r²SCAN": -5, "PBEsol": 2}}, "with pure p spin": {"all_electron_a_in_HSE06_MHz": -145, "VASP's_error_percent": {"HSE06": 3, "r²SCAN": -15, "PBEsol": 8}}, "VASP's_error_in_b_in_HSE06_percent": -1}}, "⁹¹Zr": {"I": "5/2", "γ/2π_MHz/T": -3.975, "Q_barn": -0.176, "natural_abundance_percent": 11.22, "tests_on_radicals": {"with pure d spin": {"all_electron_a_in_HSE06_MHz": 241, "VASP's_error_percent": {"HSE06": 16, "r²SCAN": 58}}, "with s-like spin": {"all_electron_a_in_HSE06_MHz": -255, "VASP's_error_percent": {"HSE06": -12, "r²SCAN": -9, "PBEsol": -10}}, "VASP's_error_in_b_in_HSE06_percent": 0}}}, "about_the_shells": "No symmetry was imposed on the runs. The approximate point group has those of the crystal's operations that keep the nearby atoms within 0.07 Å (0.2 Å in a flexible network, if its bonds match), and the main spins and their couplings within 15%, in HSE06 or on a mesh if one was run. Spins and tensors are averaged over it, since the supercell and its k-point often have less symmetry than the defect. Where they split like nuclei by more than that, the group found is too low. A shell is the nuclei of one element that lie about as far from the defect's middle and whose principal values match within about 5% of the largest, by symmetry or by chance. Its values are their mean, and its place, neighbours and axis are those of one of them. Only the defect's own atoms, those with the most spin and the most strongly coupled are given, and none that lies nearly as close to the defect's image in the next cell. The values are for one frozen structure, whose spin can be gathered on fewer atoms than ESR finds. A real centre that hops or tunnels between like distortions shows their average, and one on another of the host's sites may differ.", "approximate_point_group": "C1", "shells": [{"nucleus": "¹³⁹La", "count": 1, "role": "the defect's own", "place_Å": "0.00 0.00 0.00", "from_the_nearest_atom_with_the_most_spin_Å": 4.86, "neighbours": "8 O at 2.30 to 2.60 Å", "spin_on_each_atom": {"HSE06": 0.011, "DD-PBE0": 0.01, "r²SCAN": 0.013, "PBEsol": 0.015}, "spin_in_its_sphere_in_HSE06": {"s": 0.001, "p": 0.011, "d": -0.001, "f": 0.001}, "isotropic_a_MHz": {"HSE06": -3.1, "DD-PBE0": -2.53, "r²SCAN": 5.48, "PBEsol": -5.03}, "axial_b_MHz": {"HSE06": 8.67, "DD-PBE0": 8.59, "r²SCAN": 9.32, "PBEsol": 7.26}, "principal_values_in_HSE06_MHz": [-17.6, 14.2, -5.97], "axis_of_b_in_HSE06": "0.81 -0.03 0.59"}, {"nucleus": "¹⁷O", "count": 1, "role": "the one with the most spin in HSE06", "place_Å": "-0.24 -4.79 0.80", "neighbours": "1 Si at 1.65 Å and 1 Zr at 2.11 Å", "spin_on_each_atom": {"HSE06": 0.553, "DD-PBE0": 0.558, "r²SCAN": 0.489, "PBEsol": 0.424}, "spin_in_its_sphere_in_HSE06": {"s": 0.011, "p": 0.473}, "isotropic_a_MHz": {"HSE06": -29.0, "DD-PBE0": -29.0, "r²SCAN": -39.3, "PBEsol": -16.0}, "core's_part_of_a_in_HSE06_MHz": 38.1, "axial_b_MHz": {"HSE06": -45.1, "DD-PBE0": -45.5, "r²SCAN": -40.0, "PBEsol": -33.2}, "principal_values_in_HSE06_MHz": [-119, 16.3, 15.8], "axis_of_b_in_HSE06": "-0.41 -0.58 0.70", "quadrupole_coupling_eQVzz/h_MHz": {"HSE06": -9.14, "DD-PBE0": -9.27, "r²SCAN": -7.64, "PBEsol": -6.04}, "η_in_HSE06": 0.79}, {"nucleus": "¹⁷O", "count": 1, "place_Å": "1.35 -0.11 2.22", "from_the_nearest_atom_with_the_most_spin_Å": 5.15, "neighbours": "1 Si at 1.68 Å, 1 Zr at 2.23 Å and 1 La at 2.60 Å", "spin_on_each_atom": {"HSE06": 0.527, "DD-PBE0": 0.536, "r²SCAN": 0.407, "PBEsol": 0.319}, "spin_in_its_sphere_in_HSE06": {"s": 0.011, "p": 0.444}, "isotropic_a_MHz": {"HSE06": -29.2, "DD-PBE0": -29.5, "r²SCAN": -33.0, "PBEsol": -13.4}, "core's_part_of_a_in_HSE06_MHz": 35.4, "axial_b_MHz": {"HSE06": -41.9, "DD-PBE0": -42.6, "r²SCAN": -32.4, "PBEsol": -24.3}, "principal_values_in_HSE06_MHz": [-113, 13.0, 12.3], "axis_of_b_in_HSE06": "0.52 -0.54 0.66", "quadrupole_coupling_eQVzz/h_MHz": {"HSE06": -8.76, "DD-PBE0": -8.96, "r²SCAN": -6.09, "PBEsol": -4.26}, "η_in_HSE06": 0.82}, {"nucleus": "¹⁷O", "count": 1, "place_Å": "-1.16 -6.52 1.94", "from_the_nearest_atom_with_the_most_spin_Å": 2.26, "neighbours": "1 Si at 1.66 Å and 2 Zr at 2.20 to 2.30 Å", "spin_on_each_atom": {"HSE06": 0.344, "DD-PBE0": 0.344, "r²SCAN": 0.329, "PBEsol": 0.305}, "spin_in_its_sphere_in_HSE06": {"s": 0.009, "p": 0.298}, "isotropic_a_MHz": {"HSE06": -27.0, "DD-PBE0": -27.1, "r²SCAN": -32.0, "PBEsol": -16.6}, "core's_part_of_a_in_HSE06_MHz": 24.3, "axial_b_MHz": {"HSE06": -28.7, "DD-PBE0": -28.7, "r²SCAN": -27.2, "PBEsol": -24.2}, "principal_values_in_HSE06_MHz": [-84.5, 2.06, 1.31], "axis_of_b_in_HSE06": "0.31 0.86 -0.41", "quadrupole_coupling_eQVzz/h_MHz": {"HSE06": 4.18, "DD-PBE0": 4.18, "r²SCAN": 3.82, "PBEsol": 3.39}, "η_in_HSE06": 0.94}, {"nucleus": "¹⁷O", "count": 1, "place_Å": "3.20 -1.11 3.41", "from_the_nearest_atom_with_the_most_spin_Å": 5.67, "neighbours": "1 Si at 1.66 Å and 2 Zr at 2.23 to 2.29 Å", "spin_on_each_atom": {"HSE06": 0.35, "DD-PBE0": 0.351, "r²SCAN": 0.296, "PBEsol": 0.247}, "spin_in_its_sphere_in_HSE06": {"s": 0.008, "p": 0.301}, "isotropic_a_MHz": {"HSE06": -22.6, "DD-PBE0": -22.7, "r²SCAN": -24.8, "PBEsol": -10.9}, "core's_part_of_a_in_HSE06_MHz": 24.3, "axial_b_MHz": {"HSE06": -28.7, "DD-PBE0": -28.8, "r²SCAN": -24.0, "PBEsol": -19.2}, "principal_values_in_HSE06_MHz": [-80.0, 6.42, 5.77], "axis_of_b_in_HSE06": "0.89 -0.28 0.37", "quadrupole_coupling_eQVzz/h_MHz": {"HSE06": -4.5, "DD-PBE0": -4.55, "r²SCAN": -3.21, "PBEsol": -2.05}, "η_in_HSE06": 0.96}, {"nucleus": "¹⁷O", "count": 1, "place_Å": "0.03 -2.42 0.34", "from_the_nearest_atom_with_the_most_spin_Å": 2.43, "neighbours": "1 Si at 1.60 Å, 1 Zr at 2.14 Å and 1 La at 2.44 Å", "spin_on_each_atom": {"HSE06": 0.08, "DD-PBE0": 0.079, "r²SCAN": 0.101, "PBEsol": 0.11}, "spin_in_its_sphere_in_HSE06": {"s": 0.001, "p": 0.074}, "isotropic_a_MHz": {"HSE06": -2.56, "DD-PBE0": -2.54, "r²SCAN": -5.16, "PBEsol": -1.48}, "core's_part_of_a_in_HSE06_MHz": 6.16, "axial_b_MHz": {"HSE06": -7.35, "DD-PBE0": -7.23, "r²SCAN": -8.75, "PBEsol": -8.68}, "principal_values_in_HSE06_MHz": [-17.3, 4.87, 4.69], "axis_of_b_in_HSE06": "-0.06 0.99 0.13", "quadrupole_coupling_eQVzz/h_MHz": {"HSE06": 3.47, "DD-PBE0": 3.45, "r²SCAN": 3.39, "PBEsol": 3.34}, "η_in_HSE06": 0.61}, {"nucleus": "²⁹Si", "count": 1, "place_Å": "-0.05 -3.37 1.62", "from_the_nearest_atom_with_the_most_spin_Å": 1.65, "neighbours": "4 O at 1.60 to 1.65 Å", "spin_on_each_atom": {"HSE06": -0.008, "DD-PBE0": -0.008, "r²SCAN": -0.009, "PBEsol": -0.005}, "spin_in_its_sphere_in_HSE06": {"s": -0.003, "p": -0.007, "d": 0.001}, "isotropic_a_MHz": {"HSE06": 12.4, "DD-PBE0": 12.4, "r²SCAN": 12.1, "PBEsol": 9.79}, "axial_b_MHz": {"HSE06": -0.55, "DD-PBE0": -0.56, "r²SCAN": -0.41, "PBEsol": -0.39}, "principal_values_in_HSE06_MHz": [13.1, 12.7, 11.3], "axis_of_b_in_HSE06": "0.16 0.91 0.39"}, {"nucleus": "⁹¹Zr", "count": 1, "place_Å": "0.04 -6.71 -0.02", "from_the_nearest_atom_with_the_most_spin_Å": 2.11, "neighbours": "8 O at 2.05 to 2.31 Å", "spin_on_each_atom": {"HSE06": -0.014, "DD-PBE0": -0.014, "r²SCAN": -0.012, "PBEsol": -0.01}, "spin_in_its_sphere_in_HSE06": {"s": -0.002, "p": -0.001, "d": -0.01}, "isotropic_a_MHz": {"HSE06": 5.44, "DD-PBE0": 5.54, "r²SCAN": 4.48, "PBEsol": 3.65}, "axial_b_MHz": {"HSE06": 0.23, "DD-PBE0": 0.23, "r²SCAN": 0.21, "PBEsol": 0.17}, "principal_values_in_HSE06_MHz": [5.9, 5.39, 5.04], "axis_of_b_in_HSE06": "-0.46 0.35 0.82", "quadrupole_coupling_eQVzz/h_MHz": {"HSE06": -26.3, "DD-PBE0": -26.3, "r²SCAN": -27.2, "PBEsol": -27.5}, "η_in_HSE06": 0.65}], "agreement_between_methods": {"about": "Each is against HSE06. The overlap is 1 − Σ|s − s′|/Σ(|s| + |s′|) over all atoms, and is 1 where their spins are the same. The counts and the mean are over the shells above that have a principal value of 5 MHz or more in HSE06, and the mean is of the changes' sizes, in the principal value whose axis lies nearest to that of HSE06's largest. DD-PBE0 has nearly HSE06's share of exact exchange in this host, so their agreement is little test.", "DD-PBE0": {"overlap_of_the_atoms'_spins": 0.99, "shells_with_the_same_sign_of_a": "8 of 8", "same_strongest_shell": true, "mean_change_in_the_largest_principal_value_percent": 1}, "r²SCAN": {"overlap_of_the_atoms'_spins": 0.88, "shells_with_the_same_sign_of_a": "7 of 8", "same_strongest_shell": true, "mean_change_in_the_largest_principal_value_percent": 13}, "PBEsol": {"overlap_of_the_atoms'_spins": 0.77, "shells_with_the_same_sign_of_a": "8 of 8", "same_strongest_shell": true, "mean_change_in_the_largest_principal_value_percent": 30}}, "host_crystal": {"space_group": "I4_1/amd", "primitive_cell_Å": ["3.3114 3.3114 2.9940", "-3.3114 -3.3114 2.9940", "3.3114 -3.3114 -2.9940"], "supercell_matrix": [[-3, -2, -2], [2, 0, -1], [0, -1, 2]], "nearest_image_Å": 13.8}, "run_times": ["a rough start in PBEsol or PBEsol+U, an HSE06 relaxation, and the couplings in HSE06 and then in the three other methods, in VASP (180 atoms): 21,203 s on 16 vCPUs (AMD EPYC)."]}